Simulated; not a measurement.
{"formula": "CaAgAl", "space_group": "P-62m", "property": "orbital make-up of the electronic states", "method": {"name": "r²SCAN, with Löwdin's projections of the states", "program": "our DFT code", "known_error": "In our tests on 61 crystals, our DFT code and VASP agreed within 0.05 eV on a centre and 1 point on a share nine times in ten, but another choice of orbitals often changes a share by 10 to 60% of itself, and typically moves a centre by 0.1 eV, or by 0.3 for an early metal's d and 0.7 for a metal's p."}, "notes": ["Our DFT code projects the states on free atoms' orbitals, made orthogonal by Löwdin's method, and our own script averages over energy, so counts and shares are approximate.", "A shell's centre is the mean energy of the middle 80% of its filled states, over all its element's atoms, and its marks are the means around their 10% and 90% points. Its count includes its share of the bonds, so a formally empty shell has one too.", "Energies are from the Fermi level, and states are counted down to −12 eV, or −17 for Al 3p. A shell may have gaps between its marks, so its centre is a mean and needn't be a level. Weight in a distant band can pull a mark far out, and the centre too.", "Densities of states are of both spins, and are converged to about 5%, except beside narrow peaks and in dips. Those at the Fermi level are averaged over about 0.1 eV, so beside a steep edge they take in its tail.", "The rest of the states lies in shells that aren't named, such as most elements' outer s, or in no orbital, as between the atoms. Most metals' empty p shells aren't projected on, so their neighbours' counts and shares take in part of that weight.", "The empty d shell of Ca is projected on for the shares, and not for the counts.", "The d shell of Ca is wide enough to take in part of the neighbours' states, so its weight at the Fermi level can be too high."], "caution": "The crystal's structure or ground state is in some doubt; see the notes after the results.", "values": {"filled_shells": {"Ag 4d": {"electrons_per_atom": 9.8, "centre_eV": -5.42, "lower_mark_eV": -6.0, "upper_mark_eV": -4.9}, "Al 3p": {"electrons_per_atom": 2.8, "centre_eV": -2.33, "lower_mark_eV": -5.9, "upper_mark_eV": -0.4}}, "states_at_the_fermi_level_per_eV_per_atom": 0.47, "mean_states_per_eV_per_atom_in_ranges_from_the_fermi_level": {"−1.5 to 0 eV": 0.44, "−0.3 to 0 eV": 0.4, "0 to 0.3 eV": 0.58, "0 to 1.5 eV": 0.44}, "shares_at_the_fermi_level_percent": {"Ca 3d": 36, "Al 3p": 35, "Ag 4d": 4, "the rest": 25}, "states_at_the_fermi_level_per_eV_per_atom_of_its_element": {"Ca 3d": 0.51, "Ag 4d": 0.049, "Al 3p": 0.49}}, "structure": {"cell": {"a": 7.258, "c": 4.365}, "sites": [["Ca", "3f", 0.416, 0, 0], ["Ag", "1a", 0, 0, 0], ["Ag", "2d", "1/3", "2/3", 0.5], ["Al", "3g", 0.7711, 0, 0.5]], "relaxed_in": "r²SCAN", "starting_structure": "a calculated one from the Alexandria database"}, "ground_state": {"method": "r²SCAN", "program": "our DFT code", "energy_above_hull_meV_per_atom": 28, "magnetic_order": "none"}, "notes_on_the_results": {"notes": ["Within 1.5 eV of the Fermi level the density of states, per eV and atom and averaged over about 0.1 eV, is highest (0.63) at +0.15 eV. It stays above half of that from −1.63 to +1.38 eV, which reaches beyond those 1.5 eV. Within 1.5 eV of the Fermi level it is lowest (0.29) at +1.45 eV.", "The remaining notes are on the crystal's structure and ground state.", "Another structure of this formula, one built by analogy with a form of CaAuAl, in space group Pnma, lies 26 meV per atom below the crystal."]}, "run_times": {"this_property": ["Our DFT code, r²SCAN single point with density of states, 2 runs (9 atoms, 288 k-points, 1,815-point k-mesh for the density of states): 12 to 20 s each on 16 vCPUs.", "Of these, the runs added for the analysis of the shells (methods run: r²SCAN) used 3.2 vCPU-minutes.", "Of these, the runs added for the analysis of the Fermi level (methods run: r²SCAN) used 5.3 vCPU-minutes.", "A calculation may also rest on runs that weren't added for it."]}}